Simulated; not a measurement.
{"formula": "MnFe5Al4", "space_group": "Pmm2", "property": "magnetocrystalline anisotropy and orbital moments", "method": {"name": "r²SCAN with spin–orbit coupling, in the projected form, by second variation, summed by tetrahedra, without the spins' canting", "program": "dft", "known_error": "On 20 ferromagnetic metals in our tests, given their measured structures and orders, it had the measured easy direction for 16 and the anisotropy constant within a factor of two for 10, but another order can reverse its sign. r²SCAN has no unique form for spins that can tilt. On 60 random magnets with small cells, in the DFT code but with smearing, older PAW data and coarser k-meshes, the spin–orbit part in its multicollinear form, which we trust less, differed from the projected form's by a median of 21%, and had the other sign for 6."}, "notes": ["These values belong to the calculated collinear order, which may well not be the real one, and another order would have others.", "In the calculated order, spins are parallel out to 2.62 Å, and opposed in all of the Fe2–Mn pairs at 2.65 Å and in none of the Fe2–Fe3 pairs at 3.70 Å. An element's sites are numbered as they come in the structure. The real crystal's pattern can be another.", "The remaining notes are on the crystal's structure and ground state.", "r²SCAN puts the magnetic metals Cr, Fe and Co too low in energy beside many of their compounds, so one that has been made can seem unstable, most of all where that element is among its competing phases.", "r²SCAN can give a metal moments that are too large, or that the real one lacks, and can choose the wrong order."], "caution": "Some of these results are doubtful; see the notes after them.", "values": {"anisotropy_constant_MJ_per_m3": 0.12, "anisotropy_energy_meV_per_magnetic_atom": 0.017, "easy_axis": "a", "hard_axis": "c", "direction_is_clear_of_the_k_point_error": true, "orbital_moments_μB": {"spins along a": {"Mn": 0.014, "Fe1": 0.056, "Fe2": 0.05, "Fe3": 0.054}, "spins along b": {"Mn": 0.008, "Fe1": 0.058, "Fe2": 0.053, "Fe3": 0.055}}}, "structure": {"cell": {"a": 2.622, "b": 13.083, "c": 3.736}, "sites": [["Mn", "1a", 0, 0, 0], ["Fe", "1d", 0.5, 0.5, 0.4953], ["Fe", "2h", 0.5, 0.1012, 0.4947], ["Fe", "2h", 0.5, 0.3004, 0.4968], ["Al", "2g", 0, 0.1976, 0.997], ["Al", "2g", 0, 0.3993, 0.9954]], "relaxed_in": "r²SCAN", "starting_structure": "a calculated one from the Alexandria database"}, "ground_state": {"method": "r²SCAN", "program": "dft", "energy_above_hull_meV_per_atom": 81, "magnetic_order": "antiferromagnetic"}, "notes_on_the_results": {"notes": ["Spin–orbit coupling is added to the collinear state by second variation. In r²SCAN the spin moments within atomic spheres are Mn ±3.51, Fe1 ±2.50, Fe2 ±2.56, Fe3 ±2.50 μB. The magnetic atoms are taken to be those of Mn, Fe1, Fe2 and Fe3.", "The easiest direction is a. Spins along b cost 0.0165 meV per magnetic atom more, and along c, the hardest, 0.0792. The barrier between the first two is K = 0.124 MJ/m³, to within about 0.011 from the k-points and how they are summed.", "In meV per magnetic atom, the energy along b less that along a is made of −0.0034 from spin–orbit coupling in second variation with smearing, +0.0020 from removing the smearing and +0.0179 from the dipolar fields between the atoms (without a sample's shape). Half the change in each element's spin–orbit energy is Mn +0.0193, Fe −0.0217, Al −0.0005. That splits what two elements cause together equally between them, and would add up to the first part if second order were exact. The shares leave out what removing the smearing adds, so they are at best a rough guide to which element causes the anisotropy.", "Orbital moments are means over a site's atoms, projected on orthogonalised (Löwdin) atomic orbitals, in second variation, and positive where parallel to the atom's spin.", "The elements' parts nearly cancel, so second variation may be far off a self-consistent result.", "The dipolar part is summed over the spin density of the run without spin–orbit coupling. It leaves out each atom's field on itself, taking an atom to be all the points that lie nearest to it. With touching spheres as the atoms, it would be +0.0181 meV per magnetic atom, in place of +0.0179.", "In its projected form, r²SCAN sees the spin density only along the direction that is being tested, so a tilt of the spins away from that direction has no exchange field. Symmetry lets the spins cant when they lie along some of these directions. The projected form leaves out the energy of that canting, which can exceed the whole anisotropy, and reverse its sign.", "The finest k-mesh has 1,536 points. The directions' energies are summed on it by tetrahedra, which have no smearing but converge more slowly with the k-mesh. The density, the spin and orbital moments and the elements' shares have a Gaussian smearing of 0.1 eV. The PAW data and the cutoff, of 561 eV, are the defaults of the DFT code.", "The anisotropy is for 0 K, and includes the dipolar energy. We haven't tested the orbital moments against measurements. The anisotropy belongs to the distorted crystal, and can be quite different in space group P4/mmm, with which the relaxation began.", "The remaining notes are on the crystal's structure and ground state.", "The crystal's structure is within 0.1 Å of space group Pmmm.", "The crystal's relaxation began in space group P4/mmm with 10 atoms in the primitive cell, and didn't keep that symmetry.", "Against the structure on which the magnetic orders were first compared, the lowest one's relaxation strains the crystal by up to 19.6% and shifts atoms by up to 0.09 Å."]}, "run_times": {"this_property": ["r²SCAN single point (20 atoms, 192 k-points, spin-polarised): 83 s on 8 vCPUs (Intel Xeon).", "NumPy and SciPy, dipolar sum over the spin density: 14 s on 8 vCPUs (Intel Xeon).", "r²SCAN single point with force-theorem magnetic anisotropy, continued from the converged state (20 atoms, 192 k-points, 1,536-point k-mesh for the non-self-consistent bands, spin-polarised): 25 min on 8 vCPUs (Intel Xeon).", "Together these used 3.5 vCPU-hours."]}}